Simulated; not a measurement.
{"formula": "BaRh2", "space_group": "Fd-3m", "property": "Raman spectrum", "method": {"name": "harmonic modes at Γ, from force constants by displacements in r²SCAN", "program": "The DFT code, with our own scripts for the modes and their symmetries", "known_error": "In our tests on 8 metals, half of 23 measured Raman lines were met within 2.1%, but three were 13 to 15% off."}, "notes": ["The lines' areas aren't calculated.", "Scattering by magnons is left out.", "The k-points can move a metal's low modes far: in our tests a denser mesh raised one by half in one metal, and made a large imaginary one real in another.", "The remaining notes are on the crystal's structure and ground state.", "A real form can lie above another if it is made at high pressure or temperature. DFT can also misrank two forms, as r²SCAN puts rutile above anatase, and hcp Co above bcc."], "caution": "Some of these results are doubtful; see the notes after them.", "values": {"lines_allowed_by_symmetry": 1, "strongest_line_cm-1": 121, "strongest_line_percent_of_area": null, "strongest_line_efficiency_1e-9_per_cm_per_sr": null, "total_efficiency_1e-9_per_cm_per_sr": null, "lines": [{"frequency_cm-1": 121, "symmetry": "T2g", "kinetic_energy_and_motion": "Ba 100%"}], "optical_modes_by_where_symmetry_allows_them": {"Raman": "T2g", "infrared": "2T1u", "neither Raman nor infrared": "A2u + Eu + T2u"}}, "structure": {"origin_choice": 2, "cell": {"a": 7.859}, "sites": [["Ba", "8a", 0.125, 0.125, 0.125], ["Rh", "16d", 0.5, 0.5, 0.5]], "relaxed_in": "r²SCAN", "starting_structure": "a calculated one from the Materials Project"}, "ground_state": {"method": "r²SCAN", "program": "dft", "energy_above_hull_meV_per_atom": 42, "magnetic_order": "ferromagnetic"}, "notes_on_the_results": {"notes": ["In r²SCAN the crystal has no gap, so any laser would be in resonance.", "A separate calculation of its harmonic spectrum, by frozen waves, found no imaginary mode at its own wavevectors.", "The remaining notes are on the crystal's structure and ground state.", "The crystal lies 42 meV per atom above another structure of this formula, one from our own calculations in space group P4_332.", "DFT often gives a metal weak moments that the real one lacks, so this one's may not be real."]}, "run_times": {"this_property": ["r²SCAN finite-difference Γ-point phonons with their ground state (6 atoms, 9×9×9 k-mesh, spin-polarised): 70 s on 16 vCPUs (AMD EPYC)."]}}